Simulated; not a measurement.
{"formula": "CH3CeO7S", "space_group": "P4_1", "property": "magnetic ordering temperature, exchange couplings and magnons", "method": {"name": "r²SCAN+U (U = 1 eV on Ce) fit to collinear orders' energies, with a classical Monte Carlo", "program": "The DFT code and UppASD 6.0.2", "known_error": "Our tests had too few crystals with such spins to give its error."}, "notes": ["These values belong to the calculated collinear order, which may well not be the real one, and another order would have others.", "The couplings are from the energies of collinear orders, with the relaxed crystal held. 13 runs were made, in cells of up to 104 atoms. The k-meshes have 8 to 16 points.", "The remaining notes are on the crystal's structure and ground state.", "In our tests on UO₂, CeO₂ and CeF₃, the gap in r²SCAN+U was about 1 to 3 eV too narrow (against the measured gaps in Chen and Kaltsoyannis, J. Phys. Chem. C 126, 11426, 2022; Lukens et al., Chemical Science, 2023; and Itoh et al., Journal of Luminescence, 2009).", "r²SCAN+U can choose the wrong magnetic order, or give one to a crystal that really has none."], "caution": "The crystal's structure or ground state is in some doubt; see the notes after the results.", "values": {"curie_temperature_K": null}, "structure": {"cell": {"a": 6.985, "c": 11.774}, "sites": [["Ce", "4a", 0.1102, 0.3598, 0], ["H", "4a", 0.0103, 0.8438, 0.0417], ["H", "4a", 0.1744, 0.5956, 0.2265], ["H", "4a", 0.3747, 0.5378, 0.1812], ["C", "4a", 0.0967, 0.8501, 0.9641], ["S", "4a", 0.2498, 0.3865, 0.6913], ["O", "4a", 0.012, 0.8532, 0.6761], ["O", "4a", 0.1305, 0.4618, 0.5989], ["O", "4a", 0.1293, 0.3404, 0.7905], ["O", "4a", 0.1409, 0.6972, 0.9144], ["O", "4a", 0.211, 0.6545, 0.4011], ["O", "4a", 0.2429, 0.5628, 0.1575], ["O", "4a", 0.3939, 0.5345, 0.723]], "relaxed_in": "r²SCAN+U (U = 1 eV on Ce)", "starting_structure": "a measured one from the Crystallography Open Database"}, "ground_state": {"method": "r²SCAN+U", "program": "dft", "energy_above_hull_meV_per_atom": 42, "magnetic_order": "ferromagnetic", "kind_of_order_is_decided_in_this_method": false}, "notes_on_the_results": {"notes": ["Because of the f moments of Ce, none of the figures below is given as a value.", "They are fitted to E = −Σ J e·e over pairs of unit vectors, so a positive J favours parallel spins. There are 7 couplings, out to 7.1 Å, which take in those of longer bonds. Of the couplings, 2 are too small to tell from none, and taken as none. The fit misses the energies by 0.00 meV per spin, where those energies span 0.02 meV per spin. The spins are Ce 1.0 μB, by the orders' net moments. Spin–orbit coupling is left out, and the functional describes the f moments of Ce badly, so what follows may be far from the truth.", "No coupling reaches 0.01 meV, so its spins are as good as free, and there are no values.", "The remaining notes are on the crystal's structure and ground state.", "The magnetic order is undecided, since the lowest states are too close to rank with confidence."]}, "run_times": {"this_property": ["r²SCAN+U single point, 13 runs (spin-polarised): from 54 s (52 atoms, 16 k-points) to 4.7 min (104 atoms, 8 k-points) on 16 vCPUs (AMD EPYC), summing to 37 min."]}}